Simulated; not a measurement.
{"material": "Pnma SrNbO₃(101) on I4/mmm TiAl₃(001)", "family": "joints between two conductors", "design": {"substrate": "TiAl3", "film": "SrNbO3", "fit": 1}, "method": "One abrupt interface between two stoichiometric slabs in vacuum, at 0 K, with the film strained to the substrate. Indices are on the axes of each space group's standard setting. Each crystal was relaxed beforehand in r²SCAN+rVV10 in VASP. The learned potential PET-MAD ranked its faces and endings, and with D3 chose the arrangement, and but for magnetic metals and some other magnets set the film's thinning and inner displacements and each slab's far face, which DFT holds as they are. r²SCAN+rVV10 in our DFT code (PAW, 480 eV, dipole correction) relaxed up to 6 Å on each side of the interface, and the same atoms of each slab alone, for up to three pairs of endings. The values are those of the pair with the highest work of separation less the cost of its two cuts, which is the potential's less what the bare slabs gain in DFT.", "check_against_measurements": {"summary": "The works were compared with published values for 30 pairs. The 6 pairs of solid elements, whose values rest on estimated surface energies, were 0.27 J/m² off (root mean square), but the 24 of a metal on a carbide, nitride or boride, mostly measured as liquid drops and then raised by 28% (the median by which the solid metals' calculated surface energies exceed their liquids' measured surface tensions), were 1.3 J/m² too high on average, and their differences hardly beat predicting none (1.15 against 1.26 J/m²). The work functions of 41 faces, nearly all of elements, were 0.31 eV off, and 0.11 eV too low on average. Works between other compounds, and the distance, are unchecked. About a fifth of the library was added after this comparison: most of its magnets, ordered alloys and semimetals, every crystal of over 24 atoms, and those with Pr, Nd or a noble gas.", "properties": {"work of separation": {"bar": "missed, with an error in a change of 1.18 J/m², against a bar of 0.45 and 1.44 for predicting no change", "least_change_taken_as_resolved": "1.45 J/m²"}, "contact potential": {"bar": "missed, with an error in a change of 0.41 eV, against a bar of 0.30 and 0.82 for predicting no change", "least_change_taken_as_resolved": "0.45 eV"}}}, "warnings": ["SrNbO₃ is taken to have no magnetic order, and so has no spin here, whether or not r²SCAN would give it a moment.", "Nothing tests how far the two crystals would react in time, or whether this interface could be grown. Other faces, endings or oxygen contents can give very different values."], "substrate": {"formula": "TiAl3", "space_group": "I4/mmm", "lattice_lengths_A": [3.816, 3.816, 8.548], "face": "(001)", "cells_in_the_ending": 1, "outer_planes_before_relaxing": "TiAl, Al₂ at 2.1 Å", "on_the_relaxed_bare_face": "each element's outermost atom lies at a depth of 0.0 Å for Al and 0.1 Å for Ti", "bare_work_function_eV": 4.33}, "film": {"formula": "SrNbO3", "space_group": "Pnma", "lattice_lengths_A": [5.676, 8.051, 5.684], "face": "(101)", "cells_in_the_ending": 1, "outer_planes_before_relaxing": "Nb₄O₄, O₄ at 0.4 Å, Sr₄O₄ at 2.2 Å", "on_the_relaxed_bare_face": "each element's outermost atom lies at a depth of 0.0 Å for O, 0.1 Å for Nb and 1.8 Å for Sr", "note": "The lattice lengths are the unstrained crystal's, and the bare levels the strained film's.", "bare_work_function_eV": 2.03}, "fit": "2 cells of SrNbO₃(101) on 9 of TiAl₃(001), with [1-1-1] along [100], in 131.0 Å² and 228 atoms; the film is strained by +0.8% and +0.5% in the plane and −0.2% along its normal", "values": {"work_of_separation_J_per_m2": 2.6, "shortest_distance_across_A": 1.97, "contact_potential_eV": -2.3}, "standard_errors": {}, "definitions": {"work_of_separation_J_per_m2": "The energy to part the interface into two relaxed slabs, with the film still strained.", "shortest_distance_across_A": "The shortest distance between an atom of the substrate and one of the film.", "contact_potential_eV": "The film's work function less the substrate's, on the bare faces that join."}, "search": ["the learned potential PET-MAD, with D3's dispersion, relaxed 48 placings of 6 pairs of endings, and has a work of separation of 2.63 J/m² for this one", "TiAl₃ ends, before relaxing and in one cell of its face, in TiAl, Al₂ at 2.1 Å", "SrNbO₃ ends, before relaxing and in one cell of its face, in Nb₄O₄, O₄ at 0.4 Å, Sr₄O₄ at 2.2 Å"], "other_endings": ["in the same DFT with TiAl₃ ending in Al₂, TiAl at 2.1 Å, which ranks 1.15 J/m² behind: contact potential −2.19 eV and work of separation 1.43 J/m², with a bare work function of 4.22 eV for TiAl₃ and O–Al nearest across (its joined cell's furthest atom, of O, moved 0.32 Å)", "in the same DFT with TiAl₃ ending in Al₂, TiAl at 2.1 Å and SrNbO₃ ending in Sr₄O₄, Nb₄O₄ at 2.0 Å, O₄ at 2.2 Å, which ranks 1.38 J/m² behind: contact potential −1.67 eV and work of separation 1.16 J/m², with a bare work function of 4.22 eV for TiAl₃, a bare work function of 2.55 eV for SrNbO₃ and Sr–Al nearest across (its joined cell's furthest atom, of Sr, moved 0.46 Å)"], "bonding": "shortest distance across 1.97 Å (O–Ti, the film's atom first); contacts within 1.17 times their covalent radii and 0.7 Å of both atoms' shortest: O–Ti 6.9 per nm² at 1.97–2.09 Å, Nb–Al 6.1 per nm² at 2.53–2.88 Å", "structure": {"cell_A": [[11.447, 0.0, 0.0], [0.0, 11.447, 0.0], [0.0, 0.0, 36.0]], "symbols": "Al Al Ti Al Al Al Ti Al Al Al Ti Al Al Al Ti Al Al Al Ti Al Al Al Ti Al Al Al Ti Al Al Al Ti Al Al Al Ti Al Al Al Ti Al Al Al Ti Al Al Al Ti Al Al Al Ti Al Al Al Ti Al Al Al Ti Al Al Al Ti Al Al Al Ti Al Al Al Ti Al Al Al Ti Al Al Al Ti Al Al Al Ti Al Al Al Ti Al Al Al Ti Al Al Al Ti Al Al Al Ti Al Al Al Ti Al Al Al Ti Al Sr Sr O O O O Sr Sr O O O O Nb Nb Nb Nb O O O O Sr Sr O O O O Sr Sr O O O O Nb Nb Nb Nb O O O O Sr Sr O O O O Sr Sr O O O O Nb Nb Nb Nb O O O O Sr Sr O O O O Sr Sr O O O O Nb Nb Nb Nb O O O O Sr Sr O O O O Sr Sr O O O O Nb Nb Nb Nb O O O O Sr Sr O O O O Sr Sr O O O O Nb Nb Nb Nb O O O O", "substrate_atoms": 108, "positions_from_the_learned_potential_A": [[1.91, 3.82, 6.56], [3.82, 1.91, 6.56], [3.82, 3.81, 8.6], [1.91, 1.91, 8.66], [3.82, 1.91, 10.75], [1.91, 3.82, 10.75], [1.94, 1.94, 12.86], [3.84, 3.84, 12.9], [1.91, 3.83, 15.0], [3.84, 1.91, 15.0], [11.45, 11.44, 17.15], [1.85, 1.85, 16.82], [1.91, 7.63, 6.56], [3.82, 5.72, 6.56], [3.82, 7.63, 8.6], [1.91, 5.72, 8.66], [3.82, 5.72, 10.75], [1.91, 7.63, 10.75], [1.93, 5.72, 12.9], [3.84, 7.61, 12.88], [1.9, 7.58, 14.95], [3.84, 5.73, 15.15], [11.38, 3.63, 17.25], [1.83, 5.67, 17.01], [1.91, 0.0, 6.56], [3.82, 9.54, 6.56], [3.82, 11.45, 8.6], [1.91, 9.54, 8.66], [3.82, 9.54, 10.75], [1.91, 0.0, 10.75], [1.92, 9.52, 12.85], [3.84, 0.0, 12.83], [1.91, 0.04, 14.83], [3.86, 9.55, 14.96], [0.06, 7.81, 17.24], [1.81, 9.64, 16.54], [5.72, 3.82, 6.56], [7.63, 1.91, 6.56], [7.63, 3.81, 8.6], [5.72, 1.91, 8.66], [7.63, 1.91, 10.75], [5.72, 3.82, 10.75], [5.72, 1.93, 12.9], [7.61, 3.84, 12.88], [5.72, 3.84, 15.15], [7.59, 1.9, 14.96], [3.64, 11.38, 17.25], [5.68, 1.83, 17.01], [5.72, 7.63, 6.56], [7.63, 5.72, 6.56], [7.63, 7.63, 8.6], [5.72, 5.72, 8.66], [7.63, 5.72, 10.75], [5.72, 7.63, 10.75], [5.72, 5.72, 12.95], [7.6, 7.6, 12.9], [5.72, 7.61, 15.15], [7.61, 5.72, 15.15], [3.67, 3.67, 17.42], [5.72, 5.73, 17.35], [5.72, 0.0, 6.56], [7.63, 9.54, 6.56], [7.63, 11.45, 8.6], [5.72, 9.54, 8.66], [7.63, 9.54, 10.75], [5.72, 0.0, 10.75], [5.73, 9.52, 12.9], [7.6, 11.45, 12.83], [5.72, 0.0, 15.0], [7.61, 9.53, 15.0], [3.56, 7.9, 17.27], [5.78, 9.62, 17.01], [9.54, 3.82, 6.56], [0.0, 1.91, 6.56], [0.0, 3.81, 8.6], [9.54, 1.91, 8.66], [11.45, 1.91, 10.75], [9.54, 3.82, 10.75], [9.52, 1.92, 12.85], [0.0, 3.84, 12.83], [9.55, 3.86, 14.96], [0.05, 1.91, 14.83], [7.81, 0.06, 17.24], [9.64, 1.8, 16.54], [9.54, 7.63, 6.56], [0.0, 5.72, 6.56], [0.0, 7.63, 8.6], [9.54, 5.72, 8.66], [11.45, 5.72, 10.75], [9.54, 7.63, 10.75], [9.52, 5.73, 12.9], [11.45, 7.61, 12.83], [9.53, 7.61, 15.0], [11.45, 5.72, 15.0], [7.91, 3.55, 17.27], [9.62, 5.78, 17.01], [9.54, 0.0, 6.56], [0.0, 9.54, 6.56], [0.0, 11.45, 8.6], [9.54, 9.54, 8.66], [11.45, 9.54, 10.75], [9.54, 0.0, 10.75], [9.51, 9.51, 12.86], [11.45, 11.45, 12.77], [9.53, 11.4, 14.83], [11.4, 9.53, 14.83], [7.77, 7.77, 17.42], [9.59, 9.59, 16.82], [10.01, 10.0, 29.3], [7.39, 7.38, 29.29], [7.52, 9.92, 29.44], [9.65, 1.5, 29.43], [7.24, 3.92, 29.42], [9.94, 7.51, 29.43], [4.09, 9.8, 29.22], [7.15, 1.42, 29.25], [5.78, 8.52, 27.64], [8.53, 5.77, 27.64], [5.67, 11.39, 27.69], [11.38, 11.37, 27.64], [7.15, 4.29, 27.47], [4.3, 1.41, 27.47], [7.14, 10.02, 27.48], [10.02, 1.41, 27.47], [2.94, 8.66, 27.21], [8.62, 8.61, 27.22], [8.52, 0.05, 27.28], [5.79, 2.79, 27.27], [7.19, 7.18, 25.44], [10.06, 10.05, 25.46], [4.56, 7.13, 25.46], [6.9, 10.02, 25.47], [4.3, 1.15, 25.47], [7.15, 4.55, 25.46], [7.11, 1.38, 25.38], [4.25, 9.97, 25.34], [8.62, 0.0, 23.68], [0.01, 8.61, 23.68], [8.58, 2.79, 23.76], [8.55, 8.54, 23.76], [4.26, 1.4, 23.43], [7.16, 4.29, 23.44], [10.04, 1.41, 23.41], [7.19, 10.03, 23.43], [5.77, 0.04, 23.31], [5.75, 5.74, 23.38], [5.73, 8.63, 23.39], [2.9, 11.35, 23.44], [10.1, 10.09, 20.86], [7.33, 7.32, 21.56], [7.61, 10.01, 21.54], [9.91, 1.46, 21.38], [7.5, 3.89, 21.65], [10.02, 7.61, 21.54], [4.15, 10.02, 21.37], [7.29, 1.39, 21.37], [5.7, 8.53, 20.13], [8.54, 5.7, 20.13], [5.71, 11.44, 20.16], [0.0, 11.44, 19.15], [6.98, 4.47, 19.66], [4.48, 1.49, 19.47], [6.97, 9.95, 19.46], [9.83, 1.62, 19.06], [3.07, 8.39, 19.25], [8.41, 8.4, 19.35], [8.38, 0.07, 19.25], [5.74, 2.91, 20.09], [4.29, 4.28, 29.3], [1.67, 1.65, 29.29], [1.8, 4.19, 29.44], [3.93, 7.23, 29.43], [1.51, 9.64, 29.42], [4.21, 1.79, 29.43], [9.81, 4.08, 29.22], [1.43, 7.15, 29.25], [0.06, 2.79, 27.64], [2.8, 0.05, 27.64], [11.4, 5.66, 27.69], [5.66, 5.65, 27.64], [1.42, 10.01, 27.47], [10.03, 7.13, 27.47], [1.42, 4.3, 27.48], [4.3, 7.14, 27.47], [8.67, 2.94, 27.21], [2.9, 2.89, 27.22], [2.8, 5.78, 27.28], [0.06, 8.51, 27.27], [1.46, 1.46, 25.44], [4.33, 4.33, 25.46], [10.28, 1.41, 25.46], [1.17, 4.3, 25.47], [10.03, 6.88, 25.47], [1.43, 10.28, 25.46], [1.39, 7.11, 25.38], [9.98, 4.24, 25.34], [2.89, 5.65, 23.58], [5.66, 2.88, 23.59], [2.8, 8.57, 23.76], [2.85, 2.84, 23.78], [10.04, 7.17, 23.43], [1.42, 10.03, 23.41], [4.3, 7.15, 23.45], [1.41, 4.25, 23.43], [0.05, 5.76, 23.31], [0.02, 0.01, 23.29], [11.36, 2.89, 23.45], [8.64, 5.72, 23.38], [4.14, 4.13, 21.57], [1.36, 1.35, 20.91], [1.52, 3.88, 21.54], [3.89, 7.49, 21.65], [1.47, 9.9, 21.39], [3.89, 1.51, 21.54], [10.03, 4.14, 21.38], [1.4, 7.28, 21.36], [11.38, 3.05, 19.27], [3.05, 11.38, 19.27], [11.44, 5.71, 20.16], [5.73, 5.72, 20.62], [1.62, 9.82, 19.06], [9.96, 6.96, 19.47], [1.5, 4.47, 19.46], [4.48, 6.98, 19.66], [8.39, 3.06, 19.25], [3.04, 3.03, 19.34], [2.92, 5.74, 20.09], [0.07, 8.38, 19.25]], "relaxed_positions_A": [[1.91, 3.82, 6.56], [3.82, 1.91, 6.56], [3.82, 3.81, 8.6], [1.91, 1.91, 8.66], [3.82, 1.91, 10.75], [1.91, 3.82, 10.75], [1.93, 1.93, 12.87], [3.83, 3.83, 12.89], [1.92, 3.84, 14.99], [3.84, 1.92, 14.99], [11.45, 11.45, 17.22], [1.86, 1.86, 16.78], [1.91, 7.63, 6.56], [3.82, 5.72, 6.56], [3.82, 7.63, 8.6], [1.91, 5.72, 8.66], [3.82, 5.72, 10.75], [1.91, 7.63, 10.75], [1.92, 5.72, 12.91], [3.83, 7.62, 12.88], [1.91, 7.59, 14.97], [3.84, 5.72, 15.15], [11.37, 3.62, 17.32], [1.84, 5.66, 17.02], [1.91, 0.0, 6.56], [3.82, 9.54, 6.56], [3.82, 11.45, 8.6], [1.91, 9.54, 8.66], [3.82, 9.54, 10.75], [1.91, 0.0, 10.75], [1.92, 9.53, 12.86], [3.83, -0.0, 12.83], [1.92, 0.03, 14.82], [3.86, 9.54, 14.97], [0.08, 7.81, 17.31], [1.8, 9.64, 16.55], [5.72, 3.82, 6.56], [7.63, 1.91, 6.56], [7.63, 3.81, 8.6], [5.72, 1.91, 8.66], [7.63, 1.91, 10.75], [5.72, 3.82, 10.75], [5.72, 1.92, 12.91], [7.62, 3.83, 12.88], [5.72, 3.84, 15.15], [7.59, 1.91, 14.97], [3.63, 11.36, 17.32], [5.66, 1.84, 17.02], [5.72, 7.63, 6.56], [7.63, 5.72, 6.56], [7.63, 7.63, 8.6], [5.72, 5.72, 8.66], [7.63, 5.72, 10.75], [5.72, 7.63, 10.75], [5.72, 5.72, 12.97], [7.61, 7.61, 12.89], [5.72, 7.61, 15.15], [7.61, 5.72, 15.15], [3.66, 3.66, 17.47], [5.73, 5.72, 17.39], [5.72, 0.0, 6.56], [7.63, 9.54, 6.56], [7.63, 11.45, 8.6], [5.72, 9.54, 8.66], [7.63, 9.54, 10.75], [5.72, 0.0, 10.75], [5.72, 9.53, 12.91], [7.61, 11.45, 12.83], [5.72, -0.0, 15.0], [7.6, 9.52, 14.99], [3.52, 7.93, 17.36], [5.79, 9.6, 17.02], [9.54, 3.82, 6.56], [0.0, 1.91, 6.56], [0.0, 3.81, 8.6], [9.54, 1.91, 8.66], [11.45, 1.91, 10.75], [9.54, 3.82, 10.75], [9.53, 1.92, 12.86], [-0.0, 3.83, 12.83], [9.54, 3.86, 14.97], [0.03, 1.92, 14.82], [7.81, 0.08, 17.31], [9.65, 1.8, 16.55], [9.54, 7.63, 6.56], [0.0, 5.72, 6.56], [0.0, 7.63, 8.6], [9.54, 5.72, 8.66], [11.45, 5.72, 10.75], [9.54, 7.63, 10.75], [9.53, 5.72, 12.91], [11.45, 7.61, 12.83], [9.52, 7.6, 14.99], [11.45, 5.72, 15.0], [7.93, 3.52, 17.36], [9.6, 5.78, 17.02], [9.54, 0.0, 6.56], [0.0, 9.54, 6.56], [0.0, 11.45, 8.6], [9.54, 9.54, 8.66], [11.45, 9.54, 10.75], [9.54, 0.0, 10.75], [9.52, 9.52, 12.87], [11.45, 11.45, 12.77], [9.52, 11.41, 14.82], [11.42, 9.52, 14.82], [7.79, 7.78, 17.48], [9.59, 9.59, 16.78], [10.01, 10.01, 29.38], [7.39, 7.39, 29.36], [7.52, 9.93, 29.51], [9.66, 1.51, 29.5], [7.24, 3.93, 29.5], [9.94, 7.53, 29.51], [4.09, 9.81, 29.29], [7.15, 1.43, 29.33], [5.78, 8.53, 27.71], [8.53, 5.78, 27.72], [5.67, 11.4, 27.77], [11.38, 11.38, 27.72], [7.15, 4.3, 27.55], [4.31, 1.42, 27.55], [7.15, 10.03, 27.55], [10.02, 1.42, 27.55], [2.95, 8.67, 27.29], [8.62, 8.62, 27.29], [8.52, 0.06, 27.35], [5.79, 2.8, 27.34], [7.19, 7.19, 25.52], [10.06, 10.06, 25.53], [4.56, 7.14, 25.54], [6.9, 10.03, 25.54], [4.31, 1.16, 25.54], [7.16, 4.56, 25.54], [7.12, 1.39, 25.45], [4.26, 9.98, 25.41], [8.62, 0.01, 23.77], [0.01, 8.61, 23.78], [8.57, 2.8, 23.84], [8.55, 8.55, 23.82], [4.26, 1.4, 23.51], [7.17, 4.3, 23.51], [10.04, 1.41, 23.49], [7.19, 10.04, 23.51], [5.77, 0.05, 23.36], [5.75, 5.75, 23.48], [5.74, 8.63, 23.45], [2.91, 11.35, 23.52], [10.09, 10.09, 20.91], [7.36, 7.36, 21.65], [7.62, 10.03, 21.6], [9.91, 1.45, 21.48], [7.5, 3.89, 21.72], [10.03, 7.62, 21.6], [4.14, 10.05, 21.41], [7.29, 1.38, 21.41], [5.7, 8.52, 20.23], [8.52, 5.7, 20.23], [5.72, 11.44, 20.15], [0.0, 11.45, 19.19], [6.92, 4.54, 19.73], [4.5, 1.53, 19.47], [6.95, 9.93, 19.48], [9.82, 1.62, 19.07], [3.09, 8.36, 19.27], [8.39, 8.38, 19.39], [8.38, 0.06, 19.27], [5.75, 2.94, 20.19], [4.29, 4.29, 29.38], [1.67, 1.66, 29.36], [1.8, 4.2, 29.51], [3.93, 7.24, 29.5], [1.52, 9.65, 29.5], [4.22, 1.8, 29.51], [9.81, 4.09, 29.29], [1.43, 7.16, 29.33], [0.06, 2.8, 27.71], [2.81, 0.06, 27.72], [11.4, 5.67, 27.77], [5.66, 5.66, 27.72], [1.42, 10.02, 27.55], [10.03, 7.15, 27.55], [1.42, 4.31, 27.55], [4.3, 7.15, 27.55], [8.67, 2.95, 27.29], [2.9, 2.9, 27.29], [2.8, 5.79, 27.35], [0.07, 8.52, 27.34], [1.47, 1.47, 25.52], [4.34, 4.34, 25.53], [10.28, 1.42, 25.54], [1.17, 4.31, 25.54], [10.03, 6.89, 25.54], [1.43, 10.29, 25.54], [1.39, 7.12, 25.45], [9.98, 4.25, 25.41], [2.9, 5.66, 23.66], [5.66, 2.89, 23.67], [2.8, 8.57, 23.84], [2.85, 2.85, 23.83], [10.04, 7.19, 23.51], [1.42, 10.04, 23.49], [4.3, 7.16, 23.51], [1.4, 4.25, 23.51], [0.06, 5.77, 23.36], [0.03, 0.03, 23.39], [11.36, 2.91, 23.53], [8.64, 5.73, 23.44], [4.12, 4.11, 21.66], [1.38, 1.37, 20.93], [1.5, 3.89, 21.59], [3.89, 7.5, 21.72], [1.46, 9.9, 21.48], [3.89, 1.5, 21.59], [10.05, 4.13, 21.41], [1.38, 7.29, 21.41], [11.39, 3.05, 19.29], [3.05, 11.39, 19.29], [11.44, 5.71, 20.15], [5.73, 5.73, 20.79], [1.62, 9.82, 19.07], [9.93, 6.94, 19.48], [1.53, 4.5, 19.47], [4.54, 6.92, 19.73], [8.36, 3.09, 19.27], [3.06, 3.06, 19.38], [2.95, 5.75, 20.2], [0.06, 8.37, 19.27]], "largest_force_eV_per_A": 0.059}, "run_times": ["structure search with the learned potential PET-MAD and D3 (228 atoms): 807 s on 16 vCPUs (AMD EPYC).", "r²SCAN+rVV10 relaxation of a slab in our DFT code, 7 runs (120 to 228 atoms): 589 to 4,169 s each on 16 vCPUs (AMD EPYC, Intel Xeon).", "r²SCAN+rVV10 single point of a slab in our DFT code, 2 runs (228 atoms): 1,266 to 1,723 s each on 60 vCPUs (Intel Xeon).", "r²SCAN+rVV10 relaxation of a slab in our DFT code, 3 runs (108 to 228 atoms): 47 to 539 s each on 16 vCPUs (AMD EPYC, Intel Xeon).", "r²SCAN+rVV10 single point of a slab in our DFT code, 2 runs (108 atoms): 45 to 130 s each on 16 vCPUs (AMD EPYC, Intel Xeon).", "r²SCAN+rVV10 single point of a slab in our DFT code, 2 runs (120 atoms): 711 to 1,257 s each on 16 vCPUs (AMD EPYC, Intel Xeon).", "r²SCAN+rVV10 single point of a slab in our DFT code (228 atoms): 283 s on 60 vCPUs (AMD EPYC)."]}